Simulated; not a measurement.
{"formula": "NaSCN", "space_group": "Pnma", "property": "Seebeck coefficient against doping and temperature", "of": {"carriers": "electrons"}, "method": {"name": "Boltzmann equation at a constant relaxation time, on HSE06's bands with spin–orbit coupling, as our own script fitted them to its levels and r²SCAN's", "program": "The DFT code and BoltzTraP2 26.3.1", "known_error": "In our only tests with gaps over 1 eV in r²SCAN, on three oxides and TiCoSb, whose gaps reach 2.2 eV, it fell short of all 14 measured coefficients, typically by a third. Our checks add no k-points between the lines that a note describes, so a value can occasionally be off by several times what they show, above all where many bands cross near an edge, as in a supercell."}, "notes": ["Each mass is that of one parabolic band with as many electrons and the same conductivity or Seebeck coefficient.", "The values without an axis are for grains of all orientations side by side.", "While one sign of carrier conducts, the coefficient depends on how the relaxation time changes with energy, and not on its length. The second set of values has scattering in proportion to the density of states, which in doped crystals missed measurements by more, nearly always falling short, and sometimes had the wrong sign.", "Doping only moves the Fermi level in the static crystal's bands, which is crude at 10²¹ per cm³. Phonon drag and polarons are left out, and whether the crystal can be so doped or so heated isn't calculated.", "The remaining notes are on the crystal's structure and ground state.", "The gap in r²SCAN is typically 20 to 30% too narrow, by our tests."], "caution": "Some of these results are doubtful; see the notes after them.", "values": {"net_doping_per_cm3": [1e+18, 1e+19, 1e+20, 1e+21], "seebeck_coefficient_microvolt_per_K": {"300 K": [-646, -449, -258, -100], "600 K": [-744, -546, -349, -164], "900 K": [-790, -592, -394, -202]}, "seebeck_coefficient_with_scattering_by_density_of_states_microvolt_per_K": {"300 K": [-573, -376, -191, -63], "600 K": [-680, -482, -288, -115], "900 K": [-736, -537, -340, -154]}, "seebeck_coefficient_by_axis_microvolt_per_K": {"a": {"300 K": [-648, -451, -265, -108], "600 K": [-754, -555, -359, -173], "900 K": [-803, -605, -407, null]}, "b": {"300 K": [-667, -470, -278, -113], "600 K": [-763, -565, -368, -179], "900 K": [-807, -609, -411, -216]}, "c": {"300 K": [-638, -440, -249, -93], "600 K": [-733, -534, -338, -155], "900 K": [-779, -580, -383, -190]}}, "conductivity_over_relaxation_time_1e18_per_ohm_m_s": {"300 K": [0.021, 0.21, 2.0, 18], "600 K": [0.018, 0.18, 1.8, 17], "900 K": [0.016, 0.16, 1.6, 15]}, "conductivity_over_relaxation_time_by_axis_1e18_per_ohm_m_s": {"a": {"300 K": [0.0053, 0.053, 0.51, 5.1], "600 K": [0.0049, 0.049, 0.49, 4.8], "900 K": [0.0045, 0.045, 0.45, null]}, "b": {"300 K": [0.016, 0.16, 1.6, 17], "600 K": [0.016, 0.16, 1.6, 16], "900 K": [0.015, 0.15, 1.5, 15]}, "c": {"300 K": [0.041, 0.41, 3.9, 33], "600 K": [0.033, 0.33, 3.2, 29], "900 K": [0.027, 0.27, 2.7, 25]}}, "fermi_level_above_the_conduction_band_bottom_eV": {"300 K": [-0.13, -0.07, 0.0, 0.1], "600 K": [-0.32, -0.2, -0.07, 0.07], "900 K": [-0.53, -0.35, -0.17, 0.03]}, "conductivity_mass_in_electron_masses": {"300 K": [1.4, 1.4, 1.4, 1.6], "600 K": [1.6, 1.6, 1.6, 1.7], "900 K": [1.8, 1.8, 1.8, 1.9]}, "seebeck_mass_in_electron_masses": {"300 K": [3.3, 3.3, 3.4, 3.6], "600 K": [3.5, 3.5, 3.5, 3.5], "900 K": [3.3, 3.3, 3.3, 3.2]}, "highest_power_factor_over_relaxation_time_1e10_W_per_m_K2_s": {"300 K": 19, "600 K": 45, "900 K": 60}, "doping_at_that_power_factor_per_cm3": {"300 K": 6e+20, "600 K": 1e+21, "900 K": 1e+21}, "seebeck_coefficient_at_that_power_factor_microvolt_per_K": {"300 K": -135, "600 K": -164, "900 K": -202}, "gap_of_these_bands_eV": 5.34}, "structure": {"cell": {"a": 13.343, "b": 4.019, "c": 5.614}, "sites": [["Na", "4c", 0.1047, 0.25, 0.0597], ["C", "4c", 0.3844, 0.25, 0.1244], ["N", "4c", 0.4338, 0.25, 0.2985], ["S", "4c", 0.3145, 0.25, 0.8867]], "relaxed_in": "r²SCAN", "starting_structure": "a measured one from the Crystallography Open Database"}, "ground_state": {"method": "r²SCAN", "program": "dft", "energy_above_hull_meV_per_atom": 60, "magnetic_order": "none"}, "notes_on_the_results": {"notes": ["The bands are r²SCAN's, corrected by a fit to HSE06's own levels at 38 k-points. Near the edges the fit misses a point that is left out of it by about 5 meV, on average.", "The bands have a gap of 5.34 eV, against a gap of 4.58 eV in r²SCAN with spin–orbit coupling.", "The sums count the calculated bands' states within 1.2 eV of the band edges, with BoltzTraP2's limit on the Fermi function's argument (fd._FD_XMAX) set to 60. For the second set, our script finds the mean squared velocity at each energy in bins of 0.005 meV, on up to eight randomly shifted k-meshes.", "BoltzTraP2 interpolated the bands from 810 k-points that symmetry leaves distinct, and misses further points near the edges by about 2 meV. The crystal's lattice planes lie up to 13.3 Å apart, so each k-point near a band edge was put on a line of 16 across the zone, at right angles to those planes. As a check, the sums were repeated with lines of half as many, and with a Fourier series that is smoother from one line to the next, each time with other random shifts. That changes the given tables of Seebeck coefficients and conductivities by 5% or less, with a coefficient's size taken as at least 86 μV/K and at most 500. Any that it changes by over 5%, or doesn't give, is null, as is an axis's coefficient wherever its conductivity is. So is any mass or power factor that rests on one, or itself changes by over 10%, or whose best doping isn't settled.", "The highest power factor is sought among the dopings of 10¹⁷ to 10²¹ per cm³ that give the coefficient the carriers' own sign, and leave the Fermi level within 0.5 eV of the gap. At 600 and 900 K it is still rising at one of those limits.", "The remaining notes are on the crystal's structure and ground state.", "Learned potentials relaxed some other structures of this formula and put them higher, and DFT didn't calculate them, so one may still be lower."]}, "run_times": {"this_property": ["r²SCAN+SOC single point with band energies, 7 runs (16 atoms, 32 k-points): from 8 s (bands at 5 k-points) to 31 s (bands at 20 k-points) on 16 vCPUs (Intel Xeon), summing to 2.5 min.", "Gaussian-process model of a hybrid's correction to the bands, 3 runs: 2 s each on 4 vCPUs (Intel Xeon), summing to 6 s.", "HSE06+SOC single point with band energies, 2 runs (16 atoms, 18 k-points, light settings): 90 s (bands at 12 k-points) and 3.5 min (bands at 18 k-points) on 16 vCPUs (Intel Xeon).", "r²SCAN+SOC single point with band energies, 5 runs (16 atoms, 32 k-points): from 28 s to 1.8 min (both of those: bands at 118 k-points) on 16 vCPUs, summing to 5.3 min.", "BoltzTraP2, band interpolation and Boltzmann transport, 3 runs (16 atoms, 16 bands): from 46 s (437 irreducible k-points) to 77 s (810 irreducible k-points) on 4 vCPUs (AMD EPYC), summing to 3.3 min.", "Together these used 3.6 vCPU-hours."]}}